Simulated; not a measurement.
{"series": "A molecule breaks one of a surface atom's bonds (the proton's relay: none; the surface: α-cristobalite SiO₂(101) with 4.9 OCH₃ per nm²; the site: 1; the bond: to OCH₃; the atom's end groups: (OCH₃); the atom's bonds to the solid: 3)", "what_changes": "the etchant", "about": "These values are gathered from the members' own records, and the series may have further members that aren't given here. A pair of members is compared in the methods that have both. The methods disagree on it if two put it in opposite orders, each by more than any stated margin, and it's otherwise too close to tell if one is within that margin. Signs are counted likewise. A percentage is null where the mean size is within the margin. Agreement between methods doesn't show that they're right.", "quantities": [{"quantity": "the barrier from the lowest earlier minimum on the surface to the saddle, in eV", "methods_and_checks": ["Plane-wave PAW DFT on slabs in VASP 6.6.1, with no zero-point terms. A learned potential proposed the structures, r²SCAN+rVV10 converged them, and any other method is a single point on those. Where 17 saddles from the same search were set against experiments, mostly for small molecules on silicon and metals, r²SCAN+rVV10's energy from the gas was off by 0.38 eV on average (70% of their mean size), and too low in 16. Against seven measured activation energies of eliminations from silanes, halodisilanes and germanes in the gas, r²SCAN+rVV10 with zero-point terms was off by 0.18 eV on average (8%), and missed our mark on the changes between like reactions (0.28 eV off, or about 100% of their mean size). On those molecules ωB97M-V (7%) and CCSD(T) (5%) met our marks. The highest step of one atom's removal didn't predict the measured activation energies of eight whole etches of Si and SiO₂, and missed our mark. Three of those, all by halogens or their atoms, had a stage for which no path to a stable product was found, and the other five were off by 0.8 eV on average (about 80%). These checks, and any counts of repeated searches, are from calculations in our DFT code, another code. The quickest 26 of 28 steps that were searched afresh in both codes had the same sort of outcome, though in one a search found only a part of the path. Their r²SCAN+rVV10 barriers and other energies differed by a mean 0.018 eV (under 2%), and by at most 0.05 eV but for two reaction energies (0.13 and 0.28 eV), whose searches probably found different products. The other 2 weren't compared. RPBE has no dispersion term, so can put a state that dispersion binds, as it does a large adsorbed molecule, far too high. The methods' agreement is therefore also counted without it. A value “on a cluster” is a hybrid's on the slab, corrected to the named method on a cluster that is cut from it, and so isn't independent of that hybrid's."], "members": [{"member": "HCl", "r²SCAN+rVV10": 1.28, "CCSD(T) on a cluster": 1.42, "HSE06-D3(BJ)": 1.33, "rev-vdW-DF2": 1.26, "RPBE": 1.63, "ωB97M-V on a cluster": 1.28}, {"member": "HF", "r²SCAN+rVV10": 1.19, "CCSD(T) on a cluster": 1.34, "HSE06-D3(BJ)": 1.26, "rev-vdW-DF2": 1.13, "RPBE": 1.31, "ωB97M-V on a cluster": 1.22}, {"member": "H₂O", "r²SCAN+rVV10": 1.48, "CCSD(T) on a cluster": 1.67, "HSE06-D3(BJ)": 1.56, "rev-vdW-DF2": 1.43, "RPBE": 1.78, "ωB97M-V on a cluster": 1.58}], "agreement": {"margin": 0.03, "all methods but CCSD(T) on a cluster and RPBE and ωB97M-V on a cluster": {"on_each_member's_sign": {"agree": 3, "disagree": 0}, "on_each_pair's_order": {"agree": 3, "disagree": 0}}, "all methods": {"on_each_member's_sign": {"agree": 3, "disagree": 0}, "on_each_pair's_order": {"agree": 3, "disagree": 0}}, "HSE06-D3(BJ) against r²SCAN+rVV10": {"on_each_member's_sign": {"agree": 3, "disagree": 0}, "on_each_pair's_order": {"agree": 3, "disagree": 0}, "mean_difference": 0.0667, "mean_absolute_difference_as_percent_of_the_mean_size": 5.1, "mean_absolute_difference_in_changes_between_members_as_percent_of_their_mean_size": 10.3}, "rev-vdW-DF2 against r²SCAN+rVV10": {"on_each_member's_sign": {"agree": 3, "disagree": 0}, "on_each_pair's_order": {"agree": 3, "disagree": 0}, "mean_difference": -0.0433, "mean_absolute_difference_as_percent_of_the_mean_size": 3.3, "mean_absolute_difference_in_changes_between_members_as_percent_of_their_mean_size": 13.8}, "CCSD(T) on a cluster against r²SCAN+rVV10": {"on_each_member's_sign": {"agree": 3, "disagree": 0}, "on_each_pair's_order": {"agree": 3, "disagree": 0}, "mean_difference": 0.16, "mean_absolute_difference_as_percent_of_the_mean_size": 12.2, "mean_absolute_difference_in_changes_between_members_as_percent_of_their_mean_size": 17.2}, "RPBE against r²SCAN+rVV10": {"on_each_member's_sign": {"agree": 3, "disagree": 0}, "on_each_pair's_order": {"agree": 3, "disagree": 0}, "mean_difference": 0.257, "mean_absolute_difference_as_percent_of_the_mean_size": 19.5, "mean_absolute_difference_in_changes_between_members_as_percent_of_their_mean_size": 79.3}, "ωB97M-V on a cluster against r²SCAN+rVV10": {"on_each_member's_sign": {"agree": 3, "disagree": 0}, "on_each_pair's_order": {"agree": 3, "disagree": 0}, "mean_difference": 0.0433, "mean_absolute_difference_as_percent_of_the_mean_size": 3.3, "mean_absolute_difference_in_changes_between_members_as_percent_of_their_mean_size": 34.5}}}, {"quantity": "the largest rise on the whole way from the reactants to the products, any desorption included, in eV", "methods_and_checks": ["Plane-wave PAW DFT on slabs in VASP 6.6.1, with no zero-point terms. A learned potential proposed the structures, r²SCAN+rVV10 converged them, and any other method is a single point on those. Where 17 saddles from the same search were set against experiments, mostly for small molecules on silicon and metals, r²SCAN+rVV10's energy from the gas was off by 0.38 eV on average (70% of their mean size), and too low in 16. Against seven measured activation energies of eliminations from silanes, halodisilanes and germanes in the gas, r²SCAN+rVV10 with zero-point terms was off by 0.18 eV on average (8%), and missed our mark on the changes between like reactions (0.28 eV off, or about 100% of their mean size). On those molecules ωB97M-V (7%) and CCSD(T) (5%) met our marks. The highest step of one atom's removal didn't predict the measured activation energies of eight whole etches of Si and SiO₂, and missed our mark. Three of those, all by halogens or their atoms, had a stage for which no path to a stable product was found, and the other five were off by 0.8 eV on average (about 80%). These checks, and any counts of repeated searches, are from calculations in our DFT code, another code. The quickest 26 of 28 steps that were searched afresh in both codes had the same sort of outcome, though in one a search found only a part of the path. Their r²SCAN+rVV10 barriers and other energies differed by a mean 0.018 eV (under 2%), and by at most 0.05 eV but for two reaction energies (0.13 and 0.28 eV), whose searches probably found different products. The other 2 weren't compared. RPBE has no dispersion term, so can put a state that dispersion binds, as it does a large adsorbed molecule, far too high. The methods' agreement is therefore also counted without it. A value “on a cluster” is a hybrid's on the slab, corrected to the named method on a cluster that is cut from it, and so isn't independent of that hybrid's."], "members": [{"member": "HCl", "r²SCAN+rVV10": 1.28, "CCSD(T) on a cluster": 1.42, "HSE06-D3(BJ)": 1.33, "rev-vdW-DF2": 1.26, "RPBE": 1.7, "ωB97M-V on a cluster": 1.28}, {"member": "HF", "r²SCAN+rVV10": 1.19, "CCSD(T) on a cluster": 1.34, "HSE06-D3(BJ)": 1.26, "rev-vdW-DF2": 1.13, "RPBE": 1.31, "ωB97M-V on a cluster": 1.22}, {"member": "H₂O", "r²SCAN+rVV10": 1.48, "CCSD(T) on a cluster": 1.67, "HSE06-D3(BJ)": 1.56, "rev-vdW-DF2": 1.43, "RPBE": 1.78, "ωB97M-V on a cluster": 1.58}], "agreement": {"margin": 0.03, "all methods but CCSD(T) on a cluster and RPBE and ωB97M-V on a cluster": {"on_each_member's_sign": {"agree": 3, "disagree": 0}, "on_each_pair's_order": {"agree": 3, "disagree": 0}}, "all methods": {"on_each_member's_sign": {"agree": 3, "disagree": 0}, "on_each_pair's_order": {"agree": 3, "disagree": 0}}, "HSE06-D3(BJ) against r²SCAN+rVV10": {"on_each_member's_sign": {"agree": 3, "disagree": 0}, "on_each_pair's_order": {"agree": 3, "disagree": 0}, "mean_difference": 0.0667, "mean_absolute_difference_as_percent_of_the_mean_size": 5.1, "mean_absolute_difference_in_changes_between_members_as_percent_of_their_mean_size": 10.3}, "rev-vdW-DF2 against r²SCAN+rVV10": {"on_each_member's_sign": {"agree": 3, "disagree": 0}, "on_each_pair's_order": {"agree": 3, "disagree": 0}, "mean_difference": -0.0433, "mean_absolute_difference_as_percent_of_the_mean_size": 3.3, "mean_absolute_difference_in_changes_between_members_as_percent_of_their_mean_size": 13.8}, "CCSD(T) on a cluster against r²SCAN+rVV10": {"on_each_member's_sign": {"agree": 3, "disagree": 0}, "on_each_pair's_order": {"agree": 3, "disagree": 0}, "mean_difference": 0.16, "mean_absolute_difference_as_percent_of_the_mean_size": 12.2, "mean_absolute_difference_in_changes_between_members_as_percent_of_their_mean_size": 17.2}, "RPBE against r²SCAN+rVV10": {"on_each_member's_sign": {"agree": 3, "disagree": 0}, "on_each_pair's_order": {"agree": 3, "disagree": 0}, "mean_difference": 0.28, "mean_absolute_difference_as_percent_of_the_mean_size": 21.3, "mean_absolute_difference_in_changes_between_members_as_percent_of_their_mean_size": 103.4}, "ωB97M-V on a cluster against r²SCAN+rVV10": {"on_each_member's_sign": {"agree": 3, "disagree": 0}, "on_each_pair's_order": {"agree": 3, "disagree": 0}, "mean_difference": 0.0433, "mean_absolute_difference_as_percent_of_the_mean_size": 3.3, "mean_absolute_difference_in_changes_between_members_as_percent_of_their_mean_size": 34.5}}}, {"quantity": "the saddle's energy from the gas, in eV", "methods_and_checks": ["Plane-wave PAW DFT on slabs in VASP 6.6.1, with no zero-point terms. A learned potential proposed the structures, r²SCAN+rVV10 converged them, and any other method is a single point on those. Where 17 saddles from the same search were set against experiments, mostly for small molecules on silicon and metals, r²SCAN+rVV10's energy from the gas was off by 0.38 eV on average (70% of their mean size), and too low in 16. Against seven measured activation energies of eliminations from silanes, halodisilanes and germanes in the gas, r²SCAN+rVV10 with zero-point terms was off by 0.18 eV on average (8%), and missed our mark on the changes between like reactions (0.28 eV off, or about 100% of their mean size). On those molecules ωB97M-V (7%) and CCSD(T) (5%) met our marks. The highest step of one atom's removal didn't predict the measured activation energies of eight whole etches of Si and SiO₂, and missed our mark. Three of those, all by halogens or their atoms, had a stage for which no path to a stable product was found, and the other five were off by 0.8 eV on average (about 80%). These checks, and any counts of repeated searches, are from calculations in our DFT code, another code. The quickest 26 of 28 steps that were searched afresh in both codes had the same sort of outcome, though in one a search found only a part of the path. Their r²SCAN+rVV10 barriers and other energies differed by a mean 0.018 eV (under 2%), and by at most 0.05 eV but for two reaction energies (0.13 and 0.28 eV), whose searches probably found different products. The other 2 weren't compared. RPBE has no dispersion term, so can put a state that dispersion binds, as it does a large adsorbed molecule, far too high. The methods' agreement is therefore also counted without it. A value “on a cluster” is a hybrid's on the slab, corrected to the named method on a cluster that is cut from it, and so isn't independent of that hybrid's."], "members": [{"member": "HCl", "r²SCAN+rVV10": 0.91, "CCSD(T) on a cluster": 1.14, "HSE06-D3(BJ)": 1.0, "rev-vdW-DF2": 0.92, "RPBE": 1.7, "ωB97M-V on a cluster": 1.0}, {"member": "HF", "r²SCAN+rVV10": 0.63, "CCSD(T) on a cluster": 0.92, "HSE06-D3(BJ)": 0.81, "rev-vdW-DF2": 0.66, "RPBE": 1.16, "ωB97M-V on a cluster": 0.79}, {"member": "H₂O", "r²SCAN+rVV10": 1.0, "CCSD(T) on a cluster": 1.27, "HSE06-D3(BJ)": 1.14, "rev-vdW-DF2": 1.01, "RPBE": 1.74, "ωB97M-V on a cluster": 1.16}], "agreement": {"margin": 0.03, "all methods but CCSD(T) on a cluster and RPBE and ωB97M-V on a cluster": {"on_each_member's_sign": {"agree": 3, "disagree": 0}, "on_each_pair's_order": {"agree": 3, "disagree": 0}}, "all methods": {"on_each_member's_sign": {"agree": 3, "disagree": 0}, "on_each_pair's_order": {"agree": 3, "disagree": 0}}, "HSE06-D3(BJ) against r²SCAN+rVV10": {"on_each_member's_sign": {"agree": 3, "disagree": 0}, "on_each_pair's_order": {"agree": 3, "disagree": 0}, "mean_difference": 0.137, "mean_absolute_difference_as_percent_of_the_mean_size": 16.1, "mean_absolute_difference_in_changes_between_members_as_percent_of_their_mean_size": 24.3}, "rev-vdW-DF2 against r²SCAN+rVV10": {"on_each_member's_sign": {"agree": 3, "disagree": 0}, "on_each_pair's_order": {"agree": 3, "disagree": 0}, "mean_difference": 0.0167, "mean_absolute_difference_as_percent_of_the_mean_size": 2.0, "mean_absolute_difference_in_changes_between_members_as_percent_of_their_mean_size": 5.4}, "CCSD(T) on a cluster against r²SCAN+rVV10": {"on_each_member's_sign": {"agree": 3, "disagree": 0}, "on_each_pair's_order": {"agree": 3, "disagree": 0}, "mean_difference": 0.263, "mean_absolute_difference_as_percent_of_the_mean_size": 31.1, "mean_absolute_difference_in_changes_between_members_as_percent_of_their_mean_size": 16.2}, "RPBE against r²SCAN+rVV10": {"on_each_member's_sign": {"agree": 3, "disagree": 0}, "on_each_pair's_order": {"agree": 3, "disagree": 0}, "mean_difference": 0.687, "mean_absolute_difference_as_percent_of_the_mean_size": 81.1, "mean_absolute_difference_in_changes_between_members_as_percent_of_their_mean_size": 70.3}, "ωB97M-V on a cluster against r²SCAN+rVV10": {"on_each_member's_sign": {"agree": 3, "disagree": 0}, "on_each_pair's_order": {"agree": 3, "disagree": 0}, "mean_difference": 0.137, "mean_absolute_difference_as_percent_of_the_mean_size": 16.1, "mean_absolute_difference_in_changes_between_members_as_percent_of_their_mean_size": 18.9}}}, {"quantity": "the adsorption energy, in eV", "methods_and_checks": ["Plane-wave PAW DFT on slabs in VASP 6.6.1, with no zero-point terms. A learned potential proposed the structures, r²SCAN+rVV10 converged them, and any other method is a single point on those. Where 17 saddles from the same search were set against experiments, mostly for small molecules on silicon and metals, r²SCAN+rVV10's energy from the gas was off by 0.38 eV on average (70% of their mean size), and too low in 16. Against seven measured activation energies of eliminations from silanes, halodisilanes and germanes in the gas, r²SCAN+rVV10 with zero-point terms was off by 0.18 eV on average (8%), and missed our mark on the changes between like reactions (0.28 eV off, or about 100% of their mean size). On those molecules ωB97M-V (7%) and CCSD(T) (5%) met our marks. The highest step of one atom's removal didn't predict the measured activation energies of eight whole etches of Si and SiO₂, and missed our mark. Three of those, all by halogens or their atoms, had a stage for which no path to a stable product was found, and the other five were off by 0.8 eV on average (about 80%). These checks, and any counts of repeated searches, are from calculations in our DFT code, another code. The quickest 26 of 28 steps that were searched afresh in both codes had the same sort of outcome, though in one a search found only a part of the path. Their r²SCAN+rVV10 barriers and other energies differed by a mean 0.018 eV (under 2%), and by at most 0.05 eV but for two reaction energies (0.13 and 0.28 eV), whose searches probably found different products. The other 2 weren't compared. RPBE has no dispersion term, so can put a state that dispersion binds, as it does a large adsorbed molecule, far too high. The methods' agreement is therefore also counted without it. A value “on a cluster” is a hybrid's on the slab, corrected to the named method on a cluster that is cut from it, and so isn't independent of that hybrid's."], "members": [{"member": "HCl", "r²SCAN+rVV10": -0.37, "CCSD(T) on a cluster": -0.28, "HSE06-D3(BJ)": -0.33, "rev-vdW-DF2": -0.33, "RPBE": 0.07, "ωB97M-V on a cluster": -0.28}, {"member": "HF", "r²SCAN+rVV10": -0.56, "CCSD(T) on a cluster": -0.43, "HSE06-D3(BJ)": -0.45, "rev-vdW-DF2": -0.47, "RPBE": -0.15, "ωB97M-V on a cluster": -0.44}, {"member": "H₂O", "r²SCAN+rVV10": -0.48, "CCSD(T) on a cluster": -0.41, "HSE06-D3(BJ)": -0.42, "rev-vdW-DF2": -0.42, "RPBE": -0.03, "ωB97M-V on a cluster": -0.42}], "agreement": {"margin": 0.03, "all methods but CCSD(T) on a cluster and RPBE and ωB97M-V on a cluster": {"on_each_member's_sign": {"agree": 3, "disagree": 0}, "on_each_pair's_order": {"agree": 2, "disagree": 0, "too_close_to_tell": 1}}, "all methods": {"on_each_member's_sign": {"agree": 1, "disagree": 1, "too_close_to_tell": 1}, "on_each_pair's_order": {"agree": 2, "disagree": 0, "too_close_to_tell": 1}}, "HSE06-D3(BJ) against r²SCAN+rVV10": {"on_each_member's_sign": {"agree": 3, "disagree": 0}, "on_each_pair's_order": {"agree": 2, "disagree": 0, "too_close_to_tell": 1}, "mean_difference": 0.07, "mean_absolute_difference_as_percent_of_the_mean_size": 14.9, "mean_absolute_difference_in_changes_between_members_as_percent_of_their_mean_size": 36.8}, "rev-vdW-DF2 against r²SCAN+rVV10": {"on_each_member's_sign": {"agree": 3, "disagree": 0}, "on_each_pair's_order": {"agree": 3, "disagree": 0}, "mean_difference": 0.0633, "mean_absolute_difference_as_percent_of_the_mean_size": 13.5, "mean_absolute_difference_in_changes_between_members_as_percent_of_their_mean_size": 26.3}, "CCSD(T) on a cluster against r²SCAN+rVV10": {"on_each_member's_sign": {"agree": 3, "disagree": 0}, "on_each_pair's_order": {"agree": 2, "disagree": 0, "too_close_to_tell": 1}, "mean_difference": 0.0967, "mean_absolute_difference_as_percent_of_the_mean_size": 20.6, "mean_absolute_difference_in_changes_between_members_as_percent_of_their_mean_size": 31.6}, "RPBE against r²SCAN+rVV10": {"on_each_member's_sign": {"agree": 1, "disagree": 1, "too_close_to_tell": 1}, "on_each_pair's_order": {"agree": 3, "disagree": 0}, "mean_difference": 0.433, "mean_absolute_difference_as_percent_of_the_mean_size": 92.2, "mean_absolute_difference_in_changes_between_members_as_percent_of_their_mean_size": 21.1}, "ωB97M-V on a cluster against r²SCAN+rVV10": {"on_each_member's_sign": {"agree": 3, "disagree": 0}, "on_each_pair's_order": {"agree": 2, "disagree": 0, "too_close_to_tell": 1}, "mean_difference": 0.09, "mean_absolute_difference_as_percent_of_the_mean_size": 19.1, "mean_absolute_difference_in_changes_between_members_as_percent_of_their_mean_size": 31.6}}}, {"quantity": "the reaction energy, in eV", "methods_and_checks": ["Plane-wave PAW DFT on slabs in VASP 6.6.1, with no zero-point terms. A learned potential proposed the structures, r²SCAN+rVV10 converged them, and any other method is a single point on those. Where 17 saddles from the same search were set against experiments, mostly for small molecules on silicon and metals, r²SCAN+rVV10's energy from the gas was off by 0.38 eV on average (70% of their mean size), and too low in 16. Against seven measured activation energies of eliminations from silanes, halodisilanes and germanes in the gas, r²SCAN+rVV10 with zero-point terms was off by 0.18 eV on average (8%), and missed our mark on the changes between like reactions (0.28 eV off, or about 100% of their mean size). On those molecules ωB97M-V (7%) and CCSD(T) (5%) met our marks. The highest step of one atom's removal didn't predict the measured activation energies of eight whole etches of Si and SiO₂, and missed our mark. Three of those, all by halogens or their atoms, had a stage for which no path to a stable product was found, and the other five were off by 0.8 eV on average (about 80%). These checks, and any counts of repeated searches, are from calculations in our DFT code, another code. The quickest 26 of 28 steps that were searched afresh in both codes had the same sort of outcome, though in one a search found only a part of the path. Their r²SCAN+rVV10 barriers and other energies differed by a mean 0.018 eV (under 2%), and by at most 0.05 eV but for two reaction energies (0.13 and 0.28 eV), whose searches probably found different products. The other 2 weren't compared. RPBE has no dispersion term, so can put a state that dispersion binds, as it does a large adsorbed molecule, far too high. The methods' agreement is therefore also counted without it. A value “on a cluster” is a hybrid's on the slab, corrected to the named method on a cluster that is cut from it, and so isn't independent of that hybrid's."], "members": [{"member": "HCl", "note": "It's to the lowest product found. The path's own is +0.29 eV in r²SCAN+rVV10.", "r²SCAN+rVV10": 0.23, "HSE06-D3(BJ)": 0.16, "rev-vdW-DF2": 0.21, "RPBE": 0.02}, {"member": "HF", "r²SCAN+rVV10": -0.29, "CCSD(T) on a cluster": -0.25, "HSE06-D3(BJ)": -0.25, "rev-vdW-DF2": -0.24, "RPBE": -0.57, "ωB97M-V on a cluster": -0.25}, {"member": "H₂O", "note": "It's to the lowest product found. The path's own is +0.13 eV in r²SCAN+rVV10.", "r²SCAN+rVV10": 0.06, "HSE06-D3(BJ)": 0.08, "rev-vdW-DF2": 0.08, "RPBE": -0.14}], "agreement": {"margin": 0.03, "all methods but RPBE and CCSD(T) on a cluster and ωB97M-V on a cluster": {"on_each_member's_sign": {"agree": 3, "disagree": 0}, "on_each_pair's_order": {"agree": 3, "disagree": 0}}, "all methods": {"on_each_member's_sign": {"agree": 1, "disagree": 1, "too_close_to_tell": 1}, "on_each_pair's_order": {"agree": 3, "disagree": 0}}, "HSE06-D3(BJ) against r²SCAN+rVV10": {"on_each_member's_sign": {"agree": 3, "disagree": 0}, "on_each_pair's_order": {"agree": 3, "disagree": 0}, "mean_difference": -0.00333, "mean_absolute_difference_as_percent_of_the_mean_size": 22.4, "mean_absolute_difference_in_changes_between_members_as_percent_of_their_mean_size": 21.2}, "rev-vdW-DF2 against r²SCAN+rVV10": {"on_each_member's_sign": {"agree": 3, "disagree": 0}, "on_each_pair's_order": {"agree": 3, "disagree": 0}, "mean_difference": 0.0167, "mean_absolute_difference_as_percent_of_the_mean_size": 15.5, "mean_absolute_difference_in_changes_between_members_as_percent_of_their_mean_size": 13.5}, "RPBE against r²SCAN+rVV10": {"on_each_member's_sign": {"agree": 1, "disagree": 1, "too_close_to_tell": 1}, "on_each_pair's_order": {"agree": 3, "disagree": 0}, "mean_difference": -0.23, "mean_absolute_difference_as_percent_of_the_mean_size": 119.0, "mean_absolute_difference_in_changes_between_members_as_percent_of_their_mean_size": 15.4}}}]}